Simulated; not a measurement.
{"formula": "HfMo2O8", "space_group": "P-3m1", "property": "dielectric response", "method": {"name": "r²SCAN perturbation theory for the field, and r²SCAN+rVV10 finite displacements for the vibrations, at 0 K", "program": "dft", "known_error": "In our tests against measurements, in r²SCAN, electronic permittivities under 5, in transition metals' compounds, were typically 10% off (4 crystals), and static ones under 20 were 4% off (85, mostly measured at room temperature)."}, "notes": ["The indices and the reflectance, at normal incidence, hold well below the gap and above the vibrations, and the polarisability is by Clausius and Mossotti's relation. A single permittivity is a mean over directions, and the single index and the reflectance follow from the mean electronic permittivity. The principal indices are listed lowest first, and the birefringence is their spread.", "Tensors have x along a and y in the plane of a and b, and a Born tensor is that of the atom at its site's listed position, with a row for each direction of the field. An element's sites are numbered in the structure's order.", "The listed frequencies are harmonic, at Γ and transverse, with each degenerate set given once. Stability away from Γ wasn't calculated.", "The values leave out spin–orbit coupling.", "The remaining notes are on the crystal's structure and ground state.", "In a wide-gap oxide of Ti, V, Nb, Ta, Mo or W, the gap in r²SCAN+rVV10 is typically 0 to 15% below the measured edge of absorption, by our tests."], "caution": "Some of these results are doubtful; see the notes after them.", "values": {"static_permittivity": 10.7, "electronic_permittivity": 3.75, "ionic_permittivity": 6.94, "refractive_index": 1.94, "principal_refractive_indices": [1.84, 1.982, 1.982], "birefringence": 0.142, "reflectance_below_the_gap": 0.102, "electronic_polarisability_Å3_per_formula_unit": 19.3, "static_permittivity_tensor": [[13.0, 0, 0], [0, 13.0, 0], [0, 0, 6.13]], "electronic_permittivity_tensor": [[3.93, 0, 0], [0, 3.93, 0], [0, 0, 3.39]], "born_charges_e": [{"site": "Hf", "mean": 7.27, "tensor": [[7.99, 0, 0], [0, 7.99, 0], [0, 0, 5.82]]}, {"site": "Mo", "mean": 4.55, "tensor": [[4.89, 0, 0], [0, 4.89, 0], [0, 0, 3.89]]}, {"site": "O1", "mean": -1.2, "tensor": [[-0.61, 0, 0], [0, -0.61, 0], [0, 0, -2.37]]}, {"site": "O2", "mean": -2.33, "tensor": [[-3.67, 1.59, -1.57], [1.59, -1.84, 0.91], [-1.21, 0.7, -1.48]]}], "infrared_active_frequencies_cm-1": [134, 185, 202, 290, 303, 348, 769, 896, 1004], "permittivity_that_each_adds": [0.49, 3.72, 0.25, 0.15, 0.38, 0.08, 1.58, 0.27, 0.0], "other_optical_frequencies_cm-1": [13, 102, 165, 171, 177, 329, 348, 366, 791, 962, 1026], "highest_polar_longitudinal_frequency_cm-1": 1018}, "structure": {"cell": {"a": 5.878, "c": 5.637}, "sites": [["Hf", "1a", 0, 0, 0], ["Mo", "2d", "1/3", "2/3", 0.3065], ["O", "2d", "1/3", "2/3", 0.6082], ["O", "6i", 0.1669, 0.8331, 0.2066]], "relaxed_in": "r²SCAN+rVV10", "starting_structure": "a calculated one from the Open Quantum Materials Database"}, "ground_state": {"method": "r²SCAN+rVV10", "program": "dft", "energy_above_hull_meV_per_atom": 27, "magnetic_order": "none"}, "notes_on_the_results": {"notes": ["Of the 6.94 that the ions add to the mean permittivity, 3.72 comes from the vibration at 185 cm⁻¹ (kinetic energy 51% Hf and 43% O) and 1.58 from that at 769 cm⁻¹ (80% O and 20% Mo). The lowest vibration that adds 0.1 or more is at 134 cm⁻¹ (85% O), and adds 0.49. The polar vibrations' mean frequency, weighted by what each adds and taken over inverse squares, is 214 cm⁻¹.", "The lowest optical vibration's kinetic energy is 87% O and 13% Mo, and the highest one's 100% O.", "The lowest frequency is too near zero to tell whether the crystal would distort, since for such a vibration a real one under 20 cm⁻¹ can't be told from an imaginary one.", "The structure's symmetry forbids piezoelectricity.", "The remaining notes are on the crystal's structure and ground state.", "The crystal lies 27 meV per atom above another structure of this formula, one from the Materials Project in space group C2/c."]}, "run_times": {"this_property": ["r²SCAN+rVV10 finite-difference Γ-point phonons with their ground state (11 atoms, 4×4×4 k-mesh): 27 s on 16 vCPUs (AMD EPYC).", "r²SCAN DFPT permittivity and Born charges with their ground state (11 atoms, 4×4×4 k-mesh, further k-points of its own for the field's response): 9 s on 16 vCPUs (AMD EPYC).", "Together these used 9.6 vCPU-minutes."]}}